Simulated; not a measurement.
{"material": "P-3m1 Zr₅Te₆(11-20) on P6₃/mmc AuSn(10-11)", "family": "joints between two conductors", "design": {"substrate": "AuSn", "film": "Zr5Te6", "fit": 1}, "method": "One abrupt interface between two stoichiometric slabs in vacuum, at 0 K, with the film strained to the substrate. Indices are on the axes of each space group's standard setting. Each crystal was relaxed beforehand in r²SCAN+rVV10 in VASP. The learned potential PET-MAD ranked its faces and endings, and with D3 chose the arrangement, and but for magnetic metals and some other magnets set the film's thinning and inner displacements and each slab's far face, which DFT holds as they are. r²SCAN+rVV10 in our DFT code (PAW, 480 eV, dipole correction) relaxed up to 6 Å on each side of the interface, and the same atoms of each slab alone, for up to three pairs of endings. The values are those of the pair with the highest work of separation less the cost of its two cuts, which is the potential's less what the bare slabs gain in DFT.", "check_against_measurements": {"summary": "The works were compared with published values for 30 pairs. The 6 pairs of solid elements, whose values rest on estimated surface energies, were 0.27 J/m² off (root mean square), but the 24 of a metal on a carbide, nitride or boride, mostly measured as liquid drops and then raised by 28% (the median by which the solid metals' calculated surface energies exceed their liquids' measured surface tensions), were 1.3 J/m² too high on average, and their differences hardly beat predicting none (1.15 against 1.26 J/m²). The work functions of 41 faces, nearly all of elements, were 0.31 eV off, and 0.11 eV too low on average. Works between other compounds, and the distance, are unchecked. About a fifth of the library was added after this comparison: most of its magnets, ordered alloys and semimetals, every crystal of over 24 atoms, and those with Pr, Nd or a noble gas.", "properties": {"work of separation": {"bar": "missed, with an error in a change of 1.18 J/m², against a bar of 0.45 and 1.44 for predicting no change", "least_change_taken_as_resolved": "1.45 J/m²"}, "contact potential": {"bar": "missed, with an error in a change of 0.41 eV, against a bar of 0.30 and 0.82 for predicting no change", "least_change_taken_as_resolved": "0.45 eV"}}}, "warnings": ["Only those faces of Zr₅Te₆ that have small cells were tried, so it may have one of lower energy.", "Nothing tests how far the two crystals would react in time, or whether this interface could be grown. Other faces, endings or oxygen contents can give very different values."], "caution": "Some of these results are doubtful; see the notes after them.", "substrate": {"formula": "AuSn", "space_group": "P6_3/mmc", "lattice_lengths_A": [4.334, 4.334, 5.586], "face": "(10-11)", "cells_in_the_ending": 1, "outer_planes_before_relaxing": "Au, AuSn at 1.4 Å, Sn at 1.8 Å", "on_the_relaxed_bare_face": "each element's outermost atom lies at a depth of 0.0 Å for Au and 0.6 Å for Sn", "bare_work_function_eV": 4.65}, "film": {"formula": "Zr5Te6", "space_group": "P-3m1", "lattice_lengths_A": [11.77, 11.77, 7.124], "face": "(11-20)", "cells_in_the_ending": 1, "outer_planes_before_relaxing": "Zr₃Te₄, Zr₂Te₂ at 0.4 Å, Zr at 0.8 Å, Zr₃ at 2.1 Å", "on_the_relaxed_bare_face": "each element's outermost atom lies at a depth of 0.0 Å for Te and 0.6 Å for Zr", "note": "The lattice lengths are the unstrained crystal's, and the bare levels the strained film's.", "bare_work_function_eV": 3.71}, "fit": "1 cell of Zr₅Te₆(11-20) on 5 of AuSn(10-11), with [0001] along [2-1-1-3], in 145.8 Å² and 146 atoms; the film is strained by +1.7% and −1.2% in the plane and +0.0% along its normal", "values": {"work_of_separation_J_per_m2": 1.56, "shortest_distance_across_A": 2.73, "contact_potential_eV": -0.94}, "standard_errors": {"work_of_separation_J_per_m2": 0.04, "contact_potential_eV": 0.12}, "definitions": {"work_of_separation_J_per_m2": "The energy to part the interface into two relaxed slabs, with the film still strained.", "shortest_distance_across_A": "The shortest distance between an atom of the substrate and one of the film.", "contact_potential_eV": "The film's work function less the substrate's, on the bare faces that join.", "standard_errors": "Rough allowances for tied endings, a field in a slab, charge in r²SCAN's bands or a semimetal's gap on the k-mesh. They aren't statistical, and leave out the method's own error."}, "search": ["the learned potential PET-MAD, with D3's dispersion, relaxed 64 placings of 4 pairs of endings, and has a work of separation of 1.53 J/m² for this one", "AuSn ends, before relaxing and in one cell of its face, in Au, AuSn at 1.4 Å, Sn at 1.8 Å", "Zr₅Te₆ ends, before relaxing and in one cell of its face, in Zr₃Te₄, Zr₂Te₂ at 0.4 Å, Zr at 0.8 Å, Zr₃ at 2.1 Å"], "other_endings": ["in the same DFT with AuSn ending in AuSn, Sn at 0.5 Å, Au at 1.8 Å, which ranks 0.09 J/m² behind: contact potential −0.69 eV and work of separation 1.47 J/m², with a bare work function of 4.40 eV for AuSn and Zr–Au nearest across (its joined cell's furthest atom, of Sn, moved 0.57 Å)", "in the same DFT with Zr₅Te₆ ending in Zr₃Te₆, Zr₃Te₄ at 1.8 Å, Zr₂Te₂ at 2.0 Å, Zr at 2.4 Å, which ranks 0.65 J/m² behind: contact potential −0.22 eV and work of separation 0.91 J/m², with a bare work function of 4.42 eV for Zr₅Te₆ and Te–Au nearest across (its joined cell's furthest atom, of Au, moved 1.34 Å; less sure, for a rearranged joined cell)", "another pair of endings ties with the first, in this ranking or in the potential's alone, so its values could have come first"], "bonding": "shortest distance across 2.73 Å (Zr–Au, the film's atom first); contacts within 1.17 times their covalent radii and 0.7 Å of both atoms' shortest: Zr–Au 8.2 per nm² at 2.73–3.19 Å, Te–Au 2.1 per nm² at 2.89–2.98 Å, Zr–Sn 3.4 per nm² at 3.02–3.20 Å", "structure": {"cell_A": [[2.167, 6.73, 0.0], [-19.504, 6.73, 0.0], [0.0, 0.0, 35.84]], "symbols": "Sn Au Sn Au Sn Au Sn Au Sn Au Sn Au Sn Au Sn Au Sn Au Sn Au Sn Au Sn Au Sn Au Sn Au Sn Au Sn Au Sn Au Sn Au Sn Au Sn Au Sn Au Sn Au Sn Au Sn Au Sn Au Sn Au Sn Au Sn Au Sn Au Sn Au Sn Au Sn Au Sn Au Sn Au Sn Au Sn Au Sn Au Sn Au Sn Au Sn Au Zr Zr Zr Te Te Te Te Te Te Zr Zr Zr Te Te Te Te Te Te Zr Zr Zr Zr Zr Zr Te Te Te Te Te Te Zr Zr Zr Zr Zr Zr Te Te Te Te Te Te Zr Zr Zr Te Te Te Te Te Te Zr Zr Zr Zr Zr Zr Te Te Te Te Te Te Zr Zr Zr", "substrate_atoms": 80, "positions_from_the_learned_potential_A": [[-13.0, 8.02, 6.55], [-15.16, 9.91, 6.86], [-12.99, 11.54, 6.93], [-15.17, 7.3, 8.27], [-15.17, 9.79, 9.65], [-13.0, 11.63, 9.84], [-17.33, 6.76, 10.05], [-13.0, 9.27, 11.42], [-13.11, 11.77, 12.76], [-13.16, 6.9, 12.85], [-15.23, 8.9, 13.29], [-15.21, 11.36, 14.82], [-12.81, 7.48, 15.54], [-15.04, 8.92, 16.31], [-12.78, 10.77, 16.18], [-14.33, 6.31, 17.63], [-8.67, 8.02, 6.55], [-10.83, 9.91, 6.86], [-10.83, 4.81, 6.93], [-10.84, 7.3, 8.27], [-10.83, 9.79, 9.65], [-10.83, 4.9, 9.84], [-13.0, 6.76, 10.05], [-8.67, 9.27, 11.42], [-10.79, 5.01, 12.7], [-8.77, 6.83, 12.9], [-10.85, 8.69, 13.24], [-12.99, 4.51, 14.3], [-9.06, 6.5, 15.62], [-10.58, 8.16, 17.41], [-9.07, 9.87, 15.94], [-11.44, 5.59, 16.97], [-4.33, 8.02, 6.55], [-8.66, 3.18, 6.86], [-6.49, 4.81, 6.93], [-6.5, 7.3, 8.27], [-8.67, 3.06, 9.65], [-6.5, 4.9, 9.84], [-8.67, 6.76, 10.05], [-6.5, 2.54, 11.42], [-6.67, 4.97, 12.85], [-4.35, 6.82, 12.89], [-6.53, 8.56, 13.1], [-8.6, 3.93, 14.81], [-4.32, 6.94, 15.78], [-6.9, 8.13, 16.08], [-7.1, 2.92, 17.21], [-6.53, 5.34, 16.37], [-17.33, 8.02, 6.55], [0.01, 3.18, 6.86], [-17.33, 11.54, 6.93], [0.0, 0.57, 8.27], [0.0, 3.06, 9.65], [-17.34, 11.63, 9.84], [0.0, 6.76, 10.05], [-17.34, 9.27, 11.42], [-17.26, 11.8, 12.79], [-17.33, 6.93, 12.98], [0.03, 2.1, 13.3], [0.09, 4.73, 14.6], [-17.11, 7.24, 15.79], [0.12, 2.45, 16.12], [-17.18, 10.72, 16.84], [-19.47, 6.72, 17.26], [-2.16, 1.29, 6.55], [-4.33, 3.18, 6.86], [-2.16, 4.81, 6.93], [-2.17, 7.3, 8.27], [-4.33, 3.06, 9.65], [-2.17, 4.9, 9.84], [-4.33, 6.76, 10.05], [-2.17, 2.54, 11.42], [-2.1, 5.08, 12.72], [0.07, 6.94, 12.92], [-4.35, 1.93, 13.21], [-4.37, 4.43, 14.38], [-0.02, 7.33, 15.75], [-4.49, 2.13, 16.12], [-2.23, 4.0, 16.13], [-3.03, 5.93, 17.98], [-2.13, 3.41, 28.61], [-7.52, 8.85, 28.59], [-14.07, 11.41, 28.6], [-3.74, 5.75, 29.29], [-0.52, 1.07, 29.29], [-7.05, 3.02, 29.27], [-16.7, 10.51, 29.28], [-10.21, 8.0, 29.27], [-13.55, 5.56, 29.28], [-10.81, 10.15, 27.45], [-18.65, 9.24, 27.3], [-5.11, 4.3, 27.31], [-0.41, 5.1, 27.2], [-3.85, 1.71, 27.2], [-7.16, 6.49, 27.19], [-16.6, 7.05, 27.2], [-13.58, 9.07, 27.23], [-10.2, 4.46, 27.22], [-16.97, 12.36, 27.08], [-4.62, 7.91, 27.06], [-11.88, 6.77, 27.01], [-2.13, 3.4, 25.56], [-14.2, 11.39, 25.48], [-7.38, 8.87, 25.46], [-0.45, 1.01, 25.14], [-3.81, 5.8, 25.14], [-6.96, 3.38, 25.12], [-16.8, 10.17, 25.11], [-13.49, 5.26, 25.14], [-10.28, 8.29, 25.15], [-14.81, 7.77, 24.91], [-8.96, 5.76, 24.93], [-1.05, 6.77, 24.78], [-11.88, 6.79, 23.17], [-17.34, 12.3, 23.09], [-4.26, 7.94, 23.07], [-13.28, 9.45, 23.24], [-10.47, 4.11, 23.22], [-16.83, 6.65, 23.28], [-6.96, 6.9, 23.27], [-0.53, 4.43, 23.19], [-3.76, 2.38, 23.21], [-1.14, 6.77, 21.49], [-8.97, 5.82, 21.44], [-14.82, 7.8, 21.49], [-10.23, 8.4, 21.22], [-13.58, 5.24, 21.29], [-16.96, 9.9, 21.34], [-6.86, 3.56, 21.31], [-3.88, 5.66, 21.35], [-0.52, 1.05, 21.26], [-7.22, 8.91, 21.24], [-14.45, 11.33, 21.27], [-2.16, 3.39, 20.92], [-11.96, 6.89, 19.56], [-4.44, 7.95, 19.67], [-17.18, 12.2, 19.7], [-10.26, 4.34, 19.33], [-13.69, 9.3, 19.22], [-16.69, 6.73, 19.33], [-7.11, 6.84, 19.23], [-3.78, 1.9, 19.1], [-0.48, 4.89, 19.18], [-5.2, 4.5, 18.94], [-18.68, 8.99, 18.96], [-11.0, 10.53, 18.73]], "relaxed_positions_A": [[-13.0, 8.02, 6.55], [-15.16, 9.91, 6.86], [-12.99, 11.54, 6.93], [-15.17, 7.3, 8.27], [-15.17, 9.79, 9.65], [-13.0, 11.63, 9.84], [-17.33, 6.76, 10.05], [-13.0, 9.27, 11.42], [-13.11, 11.78, 12.81], [-13.11, 6.89, 12.87], [-15.22, 8.86, 13.26], [-15.24, 11.31, 14.81], [-12.71, 7.45, 15.58], [-14.94, 8.87, 16.24], [-12.81, 10.8, 16.22], [-14.26, 6.33, 17.69], [-8.67, 8.02, 6.55], [-10.83, 9.91, 6.86], [-10.83, 4.81, 6.93], [-10.84, 7.3, 8.27], [-10.83, 9.79, 9.65], [-10.83, 4.9, 9.84], [-13.0, 6.76, 10.05], [-8.67, 9.27, 11.42], [-10.82, 5.01, 12.72], [-8.8, 6.85, 12.96], [-10.84, 8.75, 13.26], [-12.96, 4.55, 14.42], [-8.99, 6.56, 15.73], [-10.53, 8.26, 17.47], [-8.93, 9.93, 16.01], [-11.34, 5.65, 17.09], [-4.33, 8.02, 6.55], [-8.66, 3.18, 6.86], [-6.49, 4.81, 6.93], [-6.5, 7.3, 8.27], [-8.67, 3.06, 9.65], [-6.5, 4.9, 9.84], [-8.67, 6.76, 10.05], [-6.5, 2.54, 11.42], [-6.65, 5.03, 12.83], [-4.34, 6.86, 12.93], [-6.53, 8.58, 13.11], [-8.52, 4.01, 14.76], [-4.22, 6.87, 15.97], [-6.75, 8.16, 15.99], [-6.95, 2.88, 17.22], [-6.48, 5.33, 16.39], [-17.33, 8.02, 6.55], [0.01, 3.18, 6.86], [-17.33, 11.54, 6.93], [0.0, 0.57, 8.27], [0.0, 3.06, 9.65], [-17.34, 11.63, 9.84], [0.0, 6.76, 10.05], [-17.34, 9.27, 11.42], [-17.29, 11.77, 12.82], [-17.34, 6.92, 13.0], [0.04, 2.04, 13.35], [-0.0, 4.62, 14.52], [-17.01, 7.19, 15.8], [0.22, 2.48, 16.24], [-17.03, 10.66, 16.98], [-19.35, 6.68, 17.2], [-2.16, 1.29, 6.55], [-4.33, 3.18, 6.86], [-2.16, 4.81, 6.93], [-2.17, 7.3, 8.27], [-4.33, 3.06, 9.65], [-2.17, 4.9, 9.84], [-4.33, 6.76, 10.05], [-2.17, 2.54, 11.42], [-2.14, 5.1, 12.69], [0.07, 6.95, 12.98], [-4.32, 1.98, 13.18], [-4.31, 4.49, 14.4], [-0.02, 7.18, 15.85], [-4.43, 2.09, 16.0], [-2.21, 3.9, 16.17], [-2.97, 5.75, 18.13], [-2.12, 3.45, 28.72], [-7.51, 8.89, 28.7], [-14.06, 11.45, 28.71], [-3.72, 5.79, 29.4], [-0.51, 1.11, 29.4], [-7.04, 3.06, 29.38], [-16.69, 10.55, 29.39], [-10.2, 8.04, 29.38], [-13.54, 5.6, 29.39], [-10.8, 10.19, 27.56], [-18.63, 9.28, 27.42], [-5.09, 4.34, 27.42], [-0.39, 5.14, 27.31], [-3.83, 1.75, 27.31], [-7.15, 6.53, 27.3], [-16.59, 7.09, 27.31], [-13.57, 9.11, 27.34], [-10.19, 4.5, 27.33], [-16.96, 12.4, 27.19], [-4.6, 7.94, 27.17], [-11.86, 6.81, 27.12], [-2.11, 3.44, 25.67], [-14.18, 11.43, 25.6], [-7.37, 8.91, 25.57], [-0.44, 1.05, 25.25], [-3.79, 5.84, 25.25], [-6.94, 3.42, 25.23], [-16.79, 10.21, 25.23], [-13.47, 5.3, 25.25], [-10.26, 8.33, 25.26], [-14.8, 7.81, 25.03], [-8.95, 5.8, 25.04], [-1.03, 6.81, 24.89], [-11.85, 6.82, 23.28], [-17.36, 12.38, 23.24], [-4.23, 7.95, 23.2], [-13.26, 9.48, 23.35], [-10.44, 4.16, 23.33], [-16.8, 6.65, 23.37], [-6.97, 6.95, 23.35], [-0.55, 4.48, 23.27], [-3.7, 2.39, 23.27], [-1.1, 6.8, 21.56], [-8.99, 5.86, 21.51], [-14.79, 7.81, 21.6], [-10.2, 8.45, 21.35], [-13.53, 5.27, 21.4], [-16.91, 10.02, 21.43], [-6.85, 3.54, 21.4], [-3.85, 5.69, 21.48], [-0.49, 1.1, 21.34], [-7.22, 8.93, 21.32], [-14.34, 11.37, 21.31], [-2.17, 3.45, 20.92], [-11.85, 6.88, 19.71], [-4.4, 7.92, 19.76], [-17.12, 12.28, 19.73], [-10.25, 4.34, 19.41], [-13.6, 9.26, 19.35], [-16.65, 6.8, 19.42], [-7.09, 6.86, 19.34], [-3.79, 1.93, 19.2], [-0.38, 4.9, 19.26], [-5.24, 4.56, 19.06], [-18.59, 8.99, 19.03], [-11.01, 10.6, 18.83]], "largest_force_eV_per_A": 0.041}, "notes_on_the_results": {"warnings": ["The joined cell has rearranged, moving an atom of Au in AuSn by 1.9 Å, and another search could end elsewhere.", "The crystals have begun to react or mix, and the values include that. These atoms have lost at least half of their shortest bonds to their own crystal, and are bonded to the other: 1 Au of AuSn (from Au to Zr)."]}, "run_times": ["structure search with the learned potential PET-MAD and D3 (146 atoms): 546 s on 16 vCPUs (AMD EPYC).", "r²SCAN+rVV10 relaxation of a slab in our DFT code, 7 runs (66 to 146 atoms): 103 to 1,964 s each on 16 vCPUs (AMD EPYC, Intel Xeon).", "r²SCAN+rVV10 single point of a slab in our DFT code, 3 runs (146 atoms): 303 to 341 s each on 60 vCPUs (Intel Xeon).", "r²SCAN+rVV10 single point of a slab in our DFT code, 4 runs (66 to 80 atoms): 95 to 197 s each on 16 vCPUs (AMD EPYC, Intel Xeon)."]}